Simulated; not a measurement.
{"formula": "MgV8(PO4)12", "space_group": "P1", "property": "refractive index and optical absorption", "method": {"name": "r²SCAN+U by independent particles, moved to HSE06's gap, without excitons, local fields, phonons or spin–orbit coupling", "program": "dft", "known_error": "We have no test on magnets, and in our tests on 54 other crystals with direct gaps over 1.2 eV, it missed the refractive index measured below the gap by 3% on average."}, "notes": ["HSE06 can hold up moments and open a false gap in a compound that is really a metal, as many with one d electron or a mixed valence are.", "The onsets share the error of HSE06's gap. In our tests on seven magnetic oxides of Ti or V, HSE06's gap was 0.9 to 2.2 eV wider than the measured one.", "Coordinates of k are in the reciprocal axes of the conventional cell.", "The remaining notes are on the crystal's structure and ground state.", "r²SCAN+U can choose the wrong magnetic order, or give one to a crystal that really has none.", "A U can give moments to a compound with one d electron that really has none, as it does the metal SrVO₃, and VO₂, whose ions really pair."], "caution": "Some of these results are doubtful; see the notes after them.", "values": {"refractive_index_at_long_wavelengths": 2.04, "electronic_permittivity": 4.17, "refractive_index_at_589_nm": 2.36, "refractive_index_at_589_nm_by_polarisation": {"at 17° from b": 2.28, "at 23° from c": 2.32, "at 27° from a": 2.49}, "birefringence_at_long_wavelengths": 0.073, "birefringence_at_589_nm": 0.216, "abbe_number": null, "onset_of_direct_absorption_at_1_per_μm_eV": 2.14, "onset_above_band_gap_eV": 0.04, "onset_of_direct_absorption_at_10_per_μm_eV": 3.48, "direct_absorption_at_589_nm_per_μm": 0.27, "efficiency_of_an_ideal_solar_cell_0.5_μm_thick_by_direct_absorption_percent": 19.5}, "structure": {"cell": {"a": 8.367, "b": 8.48, "c": 11.688, "alpha": 90.44, "beta": 89.94, "gamma": 90.15}, "sites": [["Mg", "1a", -0.0244, -0.0057, -0.023], ["V", "1a", 0.158, 0.7507, 0.6348], ["V", "1a", 0.165, 0.6823, 0.1356], ["V", "1a", 0.1662, 0.2513, 0.3712], ["V", "1a", 0.1719, 0.2071, 0.8635], ["V", "1a", 0.6545, 0.1916, 0.1411], ["V", "1a", 0.6579, 0.6866, 0.8749], ["V", "1a", 0.6571, 0.75, 0.3792], ["V", "1a", 0.6652, 0.2472, 0.6358], ["P", "1a", 0.0156, 0.6036, 0.398], ["P", "1a", 0.0217, 0.3282, 0.114], ["P", "1a", 0.2963, 0.8286, 0.8978], ["P", "1a", 0.3099, 0.1016, 0.6046], ["P", "1a", 0.3817, 0.9683, 0.2474], ["P", "1a", 0.4428, 0.4712, 0.2635], ["P", "1a", 0.5211, 0.6047, 0.6144], ["P", "1a", 0.5257, 0.333, 0.9008], ["P", "1a", 0.7974, 0.8252, 0.1122], ["P", "1a", 0.8017, 0.1046, 0.3969], ["P", "1a", 0.878, 0.9721, 0.7471], ["P", "1a", 0.9389, 0.4717, 0.7608], ["O", "1a", 0.0044, 0.5888, 0.6769], ["O", "1a", 0.0329, 0.4267, 0.4143], ["O", "1a", 0.0593, 0.4949, 0.0778], ["O", "1a", 0.0606, 0.6546, 0.2775], ["O", "1a", 0.0549, 0.2122, 0.0146], ["O", "1a", 0.083, 0.3876, 0.819], ["O", "1a", 0.1163, 0.7009, 0.4839], ["O", "1a", 0.1267, 0.2821, 0.2154], ["O", "1a", 0.2049, 0.1983, 0.5236], ["O", "1a", 0.2126, 0.7752, 0.7866], ["O", "1a", 0.2173, 0.9872, 0.9309], ["O", "1a", 0.2503, 0.7093, 0.991], ["O", "1a", 0.2475, 0.8818, 0.1857], ["O", "1a", 0.2703, 0.151, 0.7269], ["O", "1a", 0.2944, 0.9246, 0.5883], ["O", "1a", 0.3148, 0.0875, 0.3309], ["O", "1a", 0.3425, 0.6005, 0.6295], ["O", "1a", 0.3418, 0.4002, 0.3584], ["O", "1a", 0.3526, 0.2835, 0.9302], ["O", "1a", 0.3485, 0.5873, 0.1915], ["O", "1a", 0.4757, 0.839, 0.8835], ["O", "1a", 0.4848, 0.854, 0.3198], ["O", "1a", 0.4859, 0.1475, 0.5812], ["O", "1a", 0.4891, 0.043, 0.1543], ["O", "1a", 0.5152, 0.3549, 0.1781], ["O", "1a", 0.5272, 0.5128, 0.9136], ["O", "1a", 0.5629, 0.2888, 0.7761], ["O", "1a", 0.5653, 0.7194, 0.516], ["O", "1a", 0.5879, 0.4425, 0.5822], ["O", "1a", 0.5813, 0.5616, 0.3222], ["O", "1a", 0.6117, 0.6682, 0.7198], ["O", "1a", 0.6362, 0.2426, 0.9801], ["O", "1a", 0.6961, 0.725, 0.0288], ["O", "1a", 0.6923, 0.1588, 0.3023], ["O", "1a", 0.7336, 0.053, 0.6921], ["O", "1a", 0.7512, 0.9364, 0.4316], ["O", "1a", 0.7683, 0.2126, 0.5025], ["O", "1a", 0.7615, 0.7862, 0.2337], ["O", "1a", 0.7808, 0.0025, 0.0834], ["O", "1a", 0.8217, 0.8585, 0.8415], ["O", "1a", 0.8467, 0.3444, 0.693], ["O", "1a", 0.8394, 0.6441, 0.4215], ["O", "1a", 0.8347, 0.5395, 0.8555], ["O", "1a", 0.8439, 0.3104, 0.145], ["O", "1a", 0.9717, 0.0949, 0.8192], ["O", "1a", 0.975, 0.802, 0.0797], ["O", "1a", 0.978, 0.1099, 0.3685], ["O", "1a", 0.9818, 0.9002, 0.6539]], "relaxed_in": "r²SCAN+U (U = 1 eV on V)", "starting_structure": "a calculated one from the Materials Project"}, "ground_state": {"method": "r²SCAN+U", "program": "dft", "energy_above_hull_meV_per_atom": 25, "magnetic_order": "ferromagnetic", "kind_of_order_is_decided_in_this_method": false}, "notes_on_the_results": {"notes": ["Every transition is moved up by 1.32 eV, which makes the least direct gap 2.10 eV, as in HSE06. That is also its band gap.", "The transition across r²SCAN+U's least direct gap, at the zone-boundary point k = (0, 0, 0.5), is forbidden or nearly so: its Kane energy 2|p|²/m is under 0.01 eV. The first transition at that point whose mean Kane energy is 1 eV or more lies 1.90 eV higher.", "The polarisations' onsets lie close together: their spread, from where one reaches 1 per μm to where all do, is 0.04 eV.", "Up to 9 eV, the mean ε₂, smoothed by 0.1 eV, has peaks of 1.5 at 2.4 eV, 4.8 at 4.1 eV and 2.3 at 7.4 eV.", "Light of 589 nm lies above the direct gap, so the index there is the real part of a complex one, which we haven't tested and which can change fast with the wavelength. The mean index doesn't rise from 656 nm to 486, where it is 2.21 and 2.17, so it has no Abbe number.", "Sunlight (AM1.5G) offers 12.5 mA/cm² above the band gap of 2.10 eV, of which a film 500 nm thick on a mirror, with no reflection at its front, absorbs 11.8. With only the radiative loss of a perfect absorber with that gap, a film's efficiency would be 19.5%. That is as uncertain as the absorption near the edge.", "The shift exceeds the gap that it corrects, so the strength of the absorption near the edge is uncertain. Where that absorption is strong, the index is uncertain too, even at long wavelengths. In a magnet one shift for all transitions is crude, and those within an ion's own shell, which colour many such crystals, are missing.", "The remaining notes are on the crystal's structure and ground state.", "The magnetic order is undecided, since the lowest states are too close to rank with confidence.", "The gap depends on the order: in r²SCAN+U and on the same k-points, another state, with opposed spins and no net moment, has a gap that is 0.06 eV wider."]}, "run_times": {"this_property": ["HSE06 single point with band energies (69 atoms, 8 k-points, bands at 6 k-points, spin-polarised): 11 min on 32 vCPUs (Intel Xeon).", "r²SCAN+U single point with independent-particle optics (69 atoms, 64 k-points, 460 bands, k·p interpolation between the k-points, spin-polarised): 16 min on 16 vCPUs (Intel Xeon).", "r²SCAN+U single point with independent-particle optics (69 atoms, 64 k-points, 1 k-point for the optics, 125 empty bands, spin-polarised): 14 min on 16 vCPUs (AMD EPYC).", "Together these used 14 vCPU-hours."]}}